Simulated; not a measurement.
{"formula": "SrMoO4", "space_group": "I4_1/a", "property": "an insulator's quasiparticle gap, as photoemission measures it", "method": {"name": "G₀W₀, starting from the crystal as relaxed in r²SCAN", "program": "dft", "settings": {"start": "HSE06"}, "as_run": ["G₀W₀ from HSE06, by the DFT code, on the structure that r²SCAN relaxed in the DFT code, with the screening's full dependence on frequency and without spin–orbit coupling or phonons."], "by_quantity": ["band gap, least direct gap: G₀W₀ from HSE06"], "in_general": "One step of many-body perturbation theory corrects a starting functional's band edges for screened exchange and correlation. Excitons, phonons and spin–orbit coupling, which usually lower absorption edges, are left out. Started from r²SCAN it averaged 0.1 eV above 24 simple solids' measured gaps, and started from HSE06 0.3, scattering by 0.2. From r²SCAN, shallow filled d levels left gaps too narrow, by 1.4 eV in CuCl and 0.5 in ZnO, probably partly because our basis is incomplete. The DFT code calculates the quasiparticle levels. Our own scripts extrapolate them in plane waves and k-points, interpolate the corrections onto the crystal's denser bands, and for heavy atoms may estimate spin–orbit coupling from its effect in r²SCAN."}, "notes": ["G₀W₀ from HSE06, by the DFT code, on the structure that r²SCAN relaxed in the DFT code, with the screening's full dependence on frequency and without spin–orbit coupling or phonons."], "caution": "Some of these results are doubtful; see the notes after them.", "structure": {"origin_choice": 2, "cell": {"a": 5.411, "c": 11.987}, "sites": [["Sr", "4a", 0, 0.25, 0.125], ["Mo", "4b", 0, 0.25, 0.625], ["O", "16f", 0.138, 0.0137, 0.7065]], "relaxed_in": "r²SCAN", "starting_structure": "a measured one from the Crystallography Open Database"}, "values": {"band_gap_by_G₀W₀_from_HSE06_in_eV": 6.58, "least_direct_gap_by_G₀W₀_from_HSE06_in_eV": 6.58, "excess_of_the_least_direct_gap_over_the_band_gap_by_G₀W₀_from_HSE06_in_eV": 0}, "notes_on_the_results": {"notes": ["Band gap by G₀W₀: 6.58 eV, direct, at Γ. Other k-points, in another valley or along a flat band, lie so near an edge in energy that whether the gap is direct is too close to tell. Taken at face value, the valence band is 0.03 eV lower at a point near k = (0, 0, 0.5) than at Γ, and the conduction band is 0.05 eV higher at a point near k = (0, 0, 0.5) than at Γ. Here k is in the reciprocal axes of the conventional cell.", "In HSE06, G₀W₀'s two edge states lie 5.25 eV apart. With bare exact exchange in place of HSE06's exchange and correlation they would lie 14.5 eV apart, so screening takes back 7.9 eV. The quasiparticles' weights Z are 0.78 at the top and 0.82 at the bottom.", "Convergence: 32 k-points, with the screening and the empty bands cut off at 100 eV, give an unconverged 6.46 eV. Extrapolating the mesh, from 16 and 32 points, changes that by 0.00 eV. Extrapolating the basis, by runs with harder PAW files and cutoffs of up to 260 eV on a coarser mesh, from r²SCAN, and by a remainder that is fitted to higher cutoffs in small cells, changes it by +0.12 eV. The numerical error is about ±0.06 eV, mostly from the basis.", "Spin–orbit coupling changes r²SCAN's gap by under 0.02 eV."], "on_the_method": {"caveats": ["The numerical error is about ±0.06 eV, mostly from the basis."], "uncertainty_of_the_calculation": {"band gap": "0.06 eV"}}}, "run_times": {"this_calculation": ["G₀W₀@HSE06 quasiparticle energies with their ground state (12 atoms, 16 k-points, 446 bands, 100 eV screening cutoff): 5.4 min on 4 vCPUs (Intel Xeon).", "G₀W₀@HSE06 quasiparticle energies with their ground state (12 atoms, 32 k-points, 446 bands, 100 eV screening cutoff): 4.2 min on 16 vCPUs (Intel Xeon).", "G₀W₀@r²SCAN quasiparticle energies with their ground state, 3 runs (12 atoms, 4 k-points): from 23 s (446 bands, 100 eV screening cutoff) to 3.4 min (892 bands, 165 eV screening cutoff) on 4 vCPUs (Intel Xeon), summing to 4.6 min.", "G₀W₀@r²SCAN quasiparticle energies with their ground state (12 atoms, 4 k-points, 1,718 bands, 260 eV screening cutoff): 3.5 min on 16 vCPUs (AMD EPYC).", "r²SCAN single point with band energies (12 atoms, 75 k-points, bands at 5 k-points): 3 s on 4 vCPUs (Intel Xeon).", "r²SCAN+SOC single point with band energies (12 atoms, 75 k-points, with a search for the band edges over many further k-points): 2.0 min on 4 vCPUs (Intel Xeon 6975P-C).", "Together these used 2.9 vCPU-hours."]}}